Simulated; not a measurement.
{"formula": "YMnRuSi2", "space_group": "I-4m2", "property": "surface energy and work function", "of": {"face": "(1 0 3)", "terminations": ["Mn, with Si at 0.28 Å beneath it as cut", "Ru, with Si at 0.28 Å beneath it as cut"]}, "method": {"name": "r²SCAN on a slab", "program": "dft", "known_error": "In our r²SCAN tests on four faces of Fe and Ni, work functions were 0.25 to 1.0 eV too low, and Fe's mean surface energy matched measurement; other magnets' are untested."}, "notes": ["The slab was started in the crystal's magnetic order, and no other was tried at the face.", "The surface stress is rough: in our test on one face of a metal, it went from 0.8 to 1.9 N/m with the mesh and the thickness.", "The moments are sizes, for each element's outermost atoms, however deep those lie. Each is within a sphere whose radius is about 0.4 of its atom's shortest bond, so a change in that bond at the face changes the value by that alone.", "The cut breaks 12.8 Y–Si (3.07 Å), 9.6 Y–Mn (3.25 Å), 9.6 Y–Ru (3.25 Å), 6.4 Mn–Ru (2.81 Å), 3.2 Mn–Si (2.40 Å), 3.2 Ru–Si (2.40 Å) and 3.2 Si–Si (2.46 Å) bonds per nm², for the two new faces together.", "The slab's two sides differ, so its energy and stress are their means, and any pair of numbers is in the order of the terminations.", "The slab is bare and stoichiometric. A learned potential (PET-OMat) chose its cut and starting positions, from which r²SCAN relaxed it, with its middle held. A reconstruction may have been missed, and no other thickness was tried.", "The remaining notes are on the crystal's structure and ground state.", "r²SCAN can give a metal moments that are too large, or that the real one lacks, and can choose the wrong order."], "values": {"mean_surface_energy_J_per_m2": 1.79, "work_function_eV": [3.72, 4.18], "mean_tensile_surface_stress_averaged_over_directions_N_per_m": 0.7, "outer_atoms_move_out_from_slab_middle_A": [{"Mn": -0.1}, {"Ru": -0.17}], "moment_within_spheres_of_topmost_atoms_μB": [{"Mn": 3.64}, {"Mn": 3.05}], "their_moment_within_spheres_in_the_crystal_μB": [{"Mn": 2.99}, {"Mn": 2.99}]}, "structure": {"cell": {"a": 3.979, "c": 10.292}, "sites": [["Y", "2a", 0, 0, 0], ["Mn", "2c", 0, 0.5, 0.25], ["Ru", "2d", 0, 0.5, 0.75], ["Si", "4e", 0, 0, 0.3806]], "relaxed_in": "r²SCAN", "starting_structure": "a calculated one from the Open Quantum Materials Database", "slab": {"atoms": 20, "thickness_A": 10.4, "surface_cell": {"a": 3.98, "b": 8.13, "gamma": 104.2}}}, "ground_state": {"method": "r²SCAN", "program": "dft", "energy_above_hull_meV_per_atom": 0, "magnetic_order": "ferromagnetic"}, "notes_on_the_results": {"notes": ["Another cut of this face gives 1.87 J/m², as the mean of its two sides."]}, "run_times": {"this_property": ["The learned potential PET-OMat, first guess at the structure, which DFT may not use (5 atoms): 11 s on 4 vCPUs (AMD EPYC).", "The learned potential PET-OMat, screening and relaxations of candidate slabs, 3 runs (at most 96 atoms): from 38 s (1 face) to 3.0 min (13 faces) on 16 vCPUs (AMD EPYC), summing to 4.5 min.", "r²SCAN relaxation in a fixed cell, 7 runs (spin-polarised, cell with vacuum): from 26 s (10 atoms, 100 k-points, 4 steps) to 6.8 min (40 atoms, 25 k-points, 6 steps) on 16 vCPUs, summing to 15 min.", "r²SCAN single point, 12 runs (spin-polarised): from 40 s (10 atoms, 196 k-points, cell with vacuum) to 6.5 min (40 atoms, 49 k-points, cell with vacuum) on 16 vCPUs, summing to 23 min.", "r²SCAN single point, 2 runs (5 atoms, spin-polarised): 1.8 min (2,548 k-points) and 4.1 min (2,450 k-points) on 4 vCPUs (Intel Xeon).", "Together these used 12 vCPU-hours.", "These runs were for 7 cuts of its faces together."]}}